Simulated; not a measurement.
{"fragment": "MoP(PF3)4", "formula": "MoP5F12", "face": "β-Mo₂N(001)", "about": "Part of a network of reactions for the thermal atomic layer deposition of Mo2N on itself. The slab was cut from the crystal at rev-vdW-DF2's lattice (a = 4.244, c = 7.987 Å), and is 10.3 Å thick, with its lowest 67% of atoms held and Mo and N outermost. In rev-vdW-DF2 it had the lowest surface energy of 12 endings with the film's own formula, of 8 low-index faces that aren't polar, each in its smallest cell. In rev-vdW-DF2's tests of this slab with Cl, CO and an adatom, a finer k-mesh than the energies' moved an energy of adsorption by up to 0.03 eV (1.3%), a wider cell (where the site was the same) by 0.01 eV (0.4%), and more held layers by 0.01 eV (0.6%), where the percentages are of those energies' mean size. In rev-vdW-DF2 3.5% of the bulk crystal's phonon modes are imaginary, down to 125i cm⁻¹, so it may distort, though this slab didn't. By that functional's static energies this ending would take up more N wherever the film is stable, so a lone fragment here binds to a face that would probably be partly covered. Vibrations are taken on a rigid slab, so by the reduced mass the stretch of a bond to one of its N, other than H's, can be a quarter or more too low. The film is taken to be this form of the crystal, though it may grow in another, or be amorphous.", "method": "Plane-wave PAW DFT. rev-vdW-DF2 made the structures and vibrations, from starts that learned potentials proposed, and r²SCAN+rVV10, optB88-vdW and RPBE are single points on those structures. optB88-vdW is close kin to rev-vdW-DF2, so their agreement shows little, and RPBE has no dispersion, so it binds large fragments too weakly. A star marks what is adsorbed. Each fragment is alone in its cell on a clean face, where a film that grows is crowded and rough. Energies are electronic, with no zero-point energy unless they say so. The slab is Mo108N54, with its lowest 108 atoms held, in a cell of 1.62 nm² by 30 Å, with a dipole correction. Its k-mesh is 2×2 shifted for structures and 2×2 shifted for energies, which are extrapolated from a Gaussian smearing of 0.2 eV. Each energy had a search for lower electronic states. rev-vdW-DF2's also tested for a magnet, and the other methods have spin only where it found one. Free molecules and solids were relaxed in rev-vdW-DF2 too, in cells and meshes of their own, and each method has one cutoff for them and the slab. Atoms count as bonded within 1.22 times the sum of their covalent radii plus 0.1 Å, and hollows of different stacking aren't told apart. Wavenumbers are with the slab held still, so by the reduced mass the stretch of a bond to one of its atoms is too low, by up to about half where that atom is much the lighter.", "search": "The learned potential PET-MAD relaxed 112 starts, which were made by docking it at random sites. It then tried 96 changes to the lowest. Another learned potential relaxed 144 more starts. DFT relaxed 5 of the proposed structures.", "known_errors": ["Against 9 binding energies of H, O and small molecules on Ru, Rh and Ir, derived from measurements, the mean absolute error was 0.33 eV (29% of the mean size) in rev-vdW-DF2, 0.49 (43%) in r²SCAN+rVV10, 0.33 (29%) in optB88-vdW and 0.29 (25%) in RPBE. In rev-vdW-DF2, all of them were too strong. RPBE's error is mostly that of NH₃ and two alkanes, which it binds too weakly or not at all. In rev-vdW-DF2, 7 differences between them of over 0.2 eV (0.61 on average) were 25% off, and 100% had the right sign. So rev-vdW-DF2 missed our pass mark (0.2 eV and 25%, with differences under 50% off and 85% right in sign). Trends between faces are barely tested. No measured case had a halogen, a precursor or a large ligand, or was on Mo or a compound.", "In all 26 whole reactions that were checked against tabulated enthalpies (of metal halides, carbonyls and RuO₄), all four methods put the way from the gaseous precursor to the film too far uphill, by a mean 1.6 to 1.9 eV a molecule (47% to 57% of the mean size). Their spread doesn't show this error, and how it's shared among the steps is unknown.", "A random 75 early fragments were searched again, about three times as hard and from another seed. In rev-vdW-DF2 that found a state over 0.1 eV lower (3% of a mean formation energy) in 6 of them, by at most 0.8 eV. The larger ones among them had had about 50 to 65 starts on PET-MAD, where later ones have 112."], "first_starts_that_became_something_else_on_PET-MAD": {"Mo(PF2)2P(PF3)2* + 2 F*": 20, "Mo(PF2)P(PF3)3* + F*": 14, "Mo(PF2)3P(PF3)* + 3 F*": 6, "Mo(PF2)PF(PF3)3*": 5, "others": 43}, "formation_energy_eV": {"reaction": "Mo(solid) + 12 HF(g) + 5 PH3(g) → MoP(PF3)4* + 13.5 H2(g)", "rev-vdW-DF2": -11.46, "r²SCAN+rVV10": -12.89, "optB88-vdW": -12.13, "RPBE": -6.8, "range": "6.09 eV, 56% of their mean size (1.43 eV without RPBE)", "signs": "agree"}, "in_rev-vdW-DF2": {"bonded": "Mo to 3 Mo and 1 N; F to 1 Mo (×2); P to 4 Mo", "bonds_to_the_slab_Å": {"Mo1–N(s)": [2.36], "Mo1–Mo(s)": [2.95, 3.19, 3.31], "F6–Mo(s)": [2.52], "F9–Mo(s)": [2.4], "P18–Mo(s)": [2.49, 2.54, 2.54, 2.57]}, "own_bonds_Å": {"Mo1–P3": 2.38, "F2–P3": 1.61, "P3–F4": 1.6, "P3–F5": 1.59, "Mo1–P7": 2.37, "F6–P7": 1.65, "P7–F8": 1.6, "P7–F9": 1.67, "Mo1–P11": 2.32, "F10–P11": 1.6, "P11–F12": 1.6, "P11–F13": 1.58, "Mo1–P15": 2.33, "F14–P15": 1.58, "P15–F16": 1.58, "P15–F17": 1.57, "Mo1–P18": 2.72}, "bader_charge_e": -1.27, "bader_charges_e": {"Mo1": 0.71, "F2": -0.83, "P3": 2.1, "F4": -0.79, "F5": -0.81, "F6": -0.8, "P7": 1.89, "F8": -0.78, "F9": -0.81, "F10": -0.81, "P11": 2.14, "F12": -0.81, "F13": -0.79, "F14": -0.8, "P15": 2.27, "F16": -0.8, "F17": -0.78, "P18": -0.77}, "work_function_eV": {"clean": 4.16, "with_it": 4.85}, "d_band_centre_of_the_bonded_atoms_when_clean_eV": -0.3, "largest_move_of_a_slab_atom_Å": 0.18, "wavenumbers_cm-1": "20 31 36 38 50 63 66 67 70 82 86 92 112 114 128 166 179 187 191 194 202 203 209 212 226 257 274 277 286 308 317 327 346 363 369 375 380 396 474 481 483 497 582 628 724 743 757 769 778 789 794 817 831 855", "poses_and_their_eV_above_it_on_the_structures_mesh": [["Mo to 3 Mo and 1 N; F to 1 Mo (×2); P to 4 Mo", 0.0], ["Mo to 1 Mo; F to 1 Mo (×2); P to 4 Mo", 0.05]], "structure_Å": "Mo1 0.00 0.00 2.13; F2 -3.21 1.52 2.34; P3 -1.66 1.59 2.76; F4 -1.98 1.51 4.32; F5 -1.48 3.17 2.73; F6 3.17 -1.83 2.09; P7 1.54 -1.78 2.35; F8 1.74 -2.18 3.89; F9 1.37 -3.39 1.97; F10 -1.41 -3.09 2.81; P11 -1.45 -1.52 3.11; F12 -3.03 -1.35 2.97; F13 -1.44 -1.67 4.68; F14 2.62 0.66 4.17; P15 1.05 0.75 4.07; F16 0.90 2.26 4.50; F17 0.72 0.11 5.47; P18 1.61 2.01 1.25; Mo(s) -0.48 -2.14 -0.35; Mo(s) -0.41 2.06 -0.28; N(s) -0.48 -0.06 -0.18; Mo(s) 1.76 0.02 -0.24; Mo(s) 3.76 -2.16 -0.34; Mo(s) 1.62 -4.24 -0.26; Mo(s) 3.68 2.10 -0.27; Mo(s) 1.61 4.08 -0.22"}, "doubts": ["Some of these results are doubtful; see the notes after them."], "notes_on_the_results": {"doubts": ["It has a pose 0.79 eV lower in rev-vdW-DF2 that counts as broken, though its Mo–P distance is only 3.36 Å, so its energy depends on where a bond is taken to end.", "In DFT 3 of its 5 starts didn't stay whole, and the lowest of those became Mo(PF2)P(PF3)3* + F*, so this minimum may be a high and short-lived one, whose energy is no guide to how strongly the face binds it."]}, "run_times": ["a search for a fragment's poses with the learned potential PET-MAD (180 atoms): 2,265 s on 16 vCPUs (AMD EPYC).", "relaxations with a learned potential, and not DFT (180 atoms): 47 s on one shared H100.", "rev-vdW-DF2 relaxation of a slab, 6 runs (162 to 180 atoms): 446 to 3,677 s each on 16 vCPUs (AMD EPYC, Intel Xeon).", "rev-vdW-DF2 single point on a slab, with a search for lower electronic states, 4 runs (162 to 180 atoms): 199 to 1,933 s each on 16 vCPUs (AMD EPYC, Intel Xeon).", "r²SCAN+rVV10 single point on a slab, with a search for lower electronic states, 2 runs (162 to 180 atoms): 519 to 653 s each on 16 vCPUs (Intel Xeon).", "optB88-vdW single point on a slab, with a search for lower electronic states, 2 runs (162 to 180 atoms): 121 to 129 s each on 16 vCPUs (AMD EPYC).", "RPBE single point on a slab, with a search for lower electronic states, 2 runs (162 to 180 atoms): 101 to 233 s each on 16 vCPUs (Intel Xeon).", "rev-vdW-DF2 force constants of an adsorbate by finite differences in the DFT code, 3 runs (180 atoms): 2,243 to 4,308 s each on 16 vCPUs (Intel Xeon)."]}